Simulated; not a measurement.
{"defect": "W in place of Hf", "place": "2.2 Å into the amorphous HfO₂ from interface 1, monolayer WS₂ under amorphous HfO₂", "stack": "amorphous HfO₂ on monolayer WS₂", "series": ["W on the Hf site of amorphous HfO₂ in a stack of amorphous HfO₂ on monolayer WS₂, by its depth at interface 1, monolayer WS₂ under amorphous HfO₂"], "model": "The clean cell has 198 atoms and is 12.7 × 11.0 Å in the plane. It repeats 6 Å of monolayer WS₂ and 13 Å of amorphous HfO₂, with no vacuum. The periodic stack alternates unstrained monolayer WS₂ with amorphous HfO₂, whose outermost O atoms are 11 Å apart, across van der Waals gaps. One S atom has a weak bond of 2.9 Å to an exposed Hf. The oxide's faces have 2.9 hydroxyl groups per nm². The oxide was melted and quenched alone, between flat walls, on the learned potential NEP89, and then annealed on the learned potential PET-MAD, while a restraint kept the film from polarising along the normal. This one was chosen from 8 that r²SCAN+rVV10 relaxed, by their energies, gaps, built-in fields and odd coordinations. It was made with Mo, of which W then replaced all. r²SCAN+rVV10 aged it by keeping whichever of 294 local disturbances lowered it without ordering the glass further, and relaxed its atoms and its period. It is one model of many possible local structures.", "method": "Plane-wave PAW DFT in our DFT code, with waves that fade out about a cutoff of 510 eV and end at 561, the one k-point (¼, ¼, ¼) and 0.01 eV of Gaussian smearing. The meta-GGA r²SCAN and the screened hybrid HSE06 each relaxed all the atoms, at a fixed lattice. In this stack r²SCAN has rVV10 and HSE06 has D3(BJ), and the others have no dispersion. In the model that corrects for periodic images, the sheet has its bulk crystal's permittivities over one layer's spacing, and a further 0.6 Å of vacuum, with smoothed edges, parts it from the insulator on each side. That width was fitted to the far atoms' potentials in 58 charged states of such stacks with glasses, and in five with h-BN. The learned potential PET-MAD, which knows no charge, relaxed 44 starts near this site and proposed 17 forms. Rough neutral single points, and then the relaxed states' orbitals, suggested which charges could be stable with the Fermi level between about -1.3 and 3.7 eV on HSE06's scale below. No charge past ±4 was tried, nor past ±2 in a cell that differs from the clean one only by an O atom or an added H. r²SCAN relaxed the likeliest forms, and some that were built by rule, with the charge +2, +1, 0, −1, −2 or −3. In each charge that it held, it also relaxed any new form among the lowest two that another learned potential found from those forms and 32 or more distortions. That search had two rounds, whose starts and forms are counted together, repeats included. The second had more and other distortions, and handed up to twice as many forms to r²SCAN. HSE06 relaxed the lowest of them and further starts, with the charge +2, +1, 0, −1 or −2. Each charge's lowest state was then solved again, in every functional, with a free spin and a search for lower electronic states. A charge counts only if it stays at the defect. Its periodic images are removed by this study's own solution of Komsa and Pasquarello's model, with a Gaussian charge and a fitted dipole between layers of calculated permittivity, lined up at the far atoms. As a check, HSE06 relaxed each state again in a cell of twice the area, without that search. A layer's band edges are calculated apart, in the same functional on a k-mesh, and lined up by the potential at its inner atoms. They are the bulk material's, and lack a thin layer's confinement, though a monolayer's are those of the lone sheet. A crystal's have r²SCAN's shift from spin–orbit coupling, which nothing else has, and a glass's lie in the tails of its bands. No energy has vibrations or temperature.", "known_errors": "Against 10 measured levels of dangling bonds at Si and SiC under SiO₂, HSE06 was 0.58 eV off on average (28% of the gap). That failed our check, as it did no better between like cases than predicting no change. On Si its +1/0 levels were on average 0.31 eV too low (28%), and its 0/−1 levels 0.13 eV too high (12%). On SiC those of a C adatom over a second-layer C, which may not be the measured centre, were 2.01 eV too high (62%). Against 46 measured levels of main-group defects in bulk crystals, placed in the middle of such stacks' channels, HSE06 gave a value for 43, and was 0.13 eV off on average (7% of the gap). That missed our marks, but beat predicting no change between like cases. Against 24 measured levels of transition metals placed likewise, HSE06 was 0.18 eV off on average (13% of the gap). That passed our check. Against 9 measured levels in insulators, which are less surely assigned, HSE06 gave a value for 7, and was 0.54 eV off on average (8% of the insulator's calculated gap), mostly too low. That missed our marks, but beat predicting no change between like cases. Against 36 measured valence offsets at insulators, HSE06 was 0.73 eV off on average (36% of their size), mostly too low. That missed our marks, but beat predicting no change between like cases. HSE06's isotropic hyperfine couplings were a median of 22% from 9 measured ones. That missed our marks, but beat predicting no change between like cases. A 4×4 k-mesh moved r²SCAN's formation energies of seven defects by up to 0.03 eV (about 1%) in a stack on Si that is 12 Å wide, and a Si vacancy's by 0.18 eV (about 5%) in one of 11 Å. The search for forms had one round unless the method says two, and it can miss a lower one, above all in a glass. After one round, a harder search put some charge over 0.1 eV lower in r²SCAN in 18 of 70 random defects, by 0.55 eV on average (19% of those formation energies) and up to 1.3. After two, a third round did so in 8 of 50 others, by 0.47 eV on average (23% of those formation energies) and up to 1.0. A state with fewer than two unpaired electrons had our DFT code's light search for lower electronic states, and its standard one lowered none of 180 such states. In 139 defects, VASP's r²SCAN levels on the same structures differed by 0.02 eV on average (0.8% of the first layer's HSE06 gap).", "notes": ["In HSE06's charge 0, −1 and −2 one of the stack's own H atoms has left its bond (O155–H191), which makes another defect. Its energy and levels include that reaction.", "A cell of twice the area moves HSE06's energy of charge +2 by -0.20 eV and +1 by -0.16 eV, so the values aren't converged to better than that.", "The defect may have further levels in its own layer's wider gap, since a charge whose orbital lies in the bands of monolayer WS₂ can't be kept on it here.", "In charge +2 it lies 3.6 Å into the amorphous HfO₂ from interface 1, monolayer WS₂ under amorphous HfO₂.", "In charge +1 it lies 3.6 Å into the amorphous HfO₂ from interface 1, monolayer WS₂ under amorphous HfO₂.", "At a level outside the gap of monolayer WS₂, one of the two charges would in time give its carrier to those bands. It stays at the defect here, since this thin cell's gap is wider or its own atoms hold it.", "In the cell of twice the area, the stack rearranged far from the defect in charge −1, so that gives no check."], "conventions": "Edges, levels and orbitals count from each functional's own valence edge of monolayer WS₂, where that layer comes nearest to the defect. A formation energy has the Fermi level there, and exchanges atoms with bcc W and hcp Hf. A solid element has its r²SCAN structure, a dense k-mesh, and no spin unless it's Cr, Mn, Fe, Co or Ni. A hybrid's energy for a metal is a doubtful zero, as the program often warned there of an unstable state, and its search lowered Co and Ni by 0.1 to 0.3 eV an atom. Atoms keep their numbers in the clean stack. The near atoms' places count from the defect's centre, with z across the layers. Each is at its periodic image nearest that, so a bond may cross the cell's edge. An IAO charge is an atom's charge in our DFT code's intrinsic atomic orbitals. A distortion leaves out any shift of the whole sheet against the film.", "the_site_in_the_clean_stack_in_HSE06": {"atoms": [{"atom": "Hf59", "bonds_angstrom": ["O 1.977", "O 2.094", "O 2.105", "O 2.126", "O 2.159", "O 2.423", "O 2.506"], "iao_charge": 1.55}]}, "band_edges_eV": {"HSE06": {"monolayer WS₂": {"valence": 0.0, "conduction": 2.07}, "amorphous HfO₂": {"valence": -1.27, "conduction": 4.28}}, "HISS": {"monolayer WS₂": {"valence": 0.0, "conduction": 2.15}, "amorphous HfO₂": {"valence": -1.73, "conduction": 4.63}}, "TASK": {"monolayer WS₂": {"valence": 0.0, "conduction": 1.78}, "amorphous HfO₂": {"valence": -0.73, "conduction": 4.59}}, "r²SCAN": {"monolayer WS₂": {"valence": 0.0, "conduction": 1.71}, "amorphous HfO₂": {"valence": -0.8, "conduction": 3.62}}}, "lowest held charges as the Fermi level rises through the gap of monolayer WS₂": {"HSE06": ["+2", "+1"], "HISS": ["+2", "+1"], "TASK": ["+2"], "r²SCAN": ["+2", "+1"]}, "charge_transition_levels": [{"charges": "+2/+1", "eV": {"HSE06": 1.76, "HISS": 1.67, "TASK": 1.89, "r²SCAN": 1.57}, "against monolayer WS₂": {"in the gap": ["HSE06", "HISS", "r²SCAN"], "over the conduction edge": ["TASK"]}, "in_HSE06": {"both_charges_can_be_the_lowest": true, "from the edges of monolayer WS₂, eV": {"over_valence": 1.76, "under_conduction": 0.31}, "from the edges of amorphous HfO₂, eV": {"over_valence": 3.03, "under_conduction": 2.52}, "at the fixed atoms of charge +1": {"vertical_level_eV": 0.65, "relaxation_energy_eV": 1.11}, "eV in a cell of twice the area": 1.8}}, {"charges": "+1/0", "eV": {"HSE06": 2.37, "HISS": 2.77, "TASK": 1.82, "r²SCAN": 1.93}, "against monolayer WS₂": {"over the conduction edge": ["HSE06", "HISS", "TASK", "r²SCAN"]}, "in_HSE06": {"both_charges_can_be_the_lowest": false, "mass_weighted_distortion_angstrom_root_u": 25.4, "note": "The two charges differ in their bonds, so the distortion and any relaxation energy include that rebonding, which may have a barrier.", "from the edges of monolayer WS₂, eV": {"over_valence": 2.37, "under_conduction": -0.3}, "from the edges of amorphous HfO₂, eV": {"over_valence": 3.64, "under_conduction": 1.91}, "eV in a cell of twice the area": 2.55}}, {"charges": "+1/−1", "eV": {"HSE06": 2.16, "HISS": 2.34, "TASK": 1.8, "r²SCAN": 1.81}, "against monolayer WS₂": {"over the conduction edge": ["HSE06", "HISS", "TASK", "r²SCAN"]}, "in_HSE06": {"both_charges_can_be_the_lowest": true, "note": "The two charges differ in their bonds, so the distortion and any relaxation energy include that rebonding, which may have a barrier.", "from the edges of monolayer WS₂, eV": {"over_valence": 2.16, "under_conduction": -0.09}, "from the edges of amorphous HfO₂, eV": {"over_valence": 3.44, "under_conduction": 2.12}}}, {"charges": "0/−1", "eV": {"HSE06": 1.96, "HISS": 1.9, "TASK": 1.77, "r²SCAN": 1.69}, "against monolayer WS₂": {"in the gap": ["HSE06", "HISS", "TASK", "r²SCAN"]}, "in_HSE06": {"both_charges_can_be_the_lowest": false, "note": "The two charges differ in their bonds, so the distortion and any relaxation energy include that rebonding, which may have a barrier.", "from the edges of monolayer WS₂, eV": {"over_valence": 1.96, "under_conduction": 0.11}, "from the edges of amorphous HfO₂, eV": {"over_valence": 3.23, "under_conduction": 2.33}, "at the fixed atoms of charge −1": {"vertical_level_eV": 0.49, "relaxation_energy_eV": 1.47}}}, {"charges": "−1/−2", "eV": {"HSE06": 2.86, "HISS": 3.07}, "against monolayer WS₂": {"over the conduction edge": ["HSE06", "HISS"]}, "in_HSE06": {"both_charges_can_be_the_lowest": true, "note": "The two charges differ in their bonds, so the distortion and any relaxation energy include that rebonding, which may have a barrier.", "from the edges of monolayer WS₂, eV": {"over_valence": 2.86, "under_conduction": -0.79}, "from the edges of amorphous HfO₂, eV": {"over_valence": 4.13, "under_conduction": 1.42}, "at the fixed atoms of charge −2": {"vertical_level_eV": 2.17, "relaxation_energy_eV": 0.69}}}], "U = E(q+1) + E(q−1) − 2E(q), in eV, by q": {"+1": {"HSE06": 0.61, "HISS": 1.1, "TASK": -0.07, "r²SCAN": 0.36}, "0": {"HSE06": -0.41, "HISS": -0.87, "TASK": -0.05, "r²SCAN": -0.24}, "−1": {"HSE06": 0.9, "HISS": 1.17}}, "charge_states": [{"charge": "+2", "formation_energy_eV": {"HSE06": 2.27, "HISS": 2.06, "r²SCAN": 2.53}, "in_HSE06": {"net_spin_moment_mu_B": 0, "atoms": [{"atom": "W199", "bonds_angstrom": {"O99": 1.77, "O120": 1.79, "O167": 1.882, "O113": 1.893, "O132": 1.905}, "iao_charge": 2.0}, {"atom": "Hf71", "bonds_angstrom": {"O186": 2.075, "O179": 2.099, "O185": 2.122, "O150": 2.15, "O104": 2.16, "O151": 2.253, "O159": 2.405}, "iao_charge": 1.62, "iao_charge_in_the_clean_stack": 1.58}, {"atom": "O107", "bonds_angstrom": {"Hf58": 2.026, "Hf65": 2.078, "Hf50": 2.083}, "bond_angles_degrees": [100.9, 112.5, 146.0], "iao_charge": -0.73, "iao_charge_in_the_clean_stack": -0.78}, {"atom": "Hf79", "bonds_angstrom": {"O121": 1.908, "O170": 2.049, "O141": 2.064, "O100": 2.066, "O167": 2.098, "O169": 2.47}, "iao_charge": 1.55, "iao_charge_in_the_clean_stack": 1.58}, {"atom": "O120", "bonds_angstrom": {"W199": 1.79, "Hf88": 2.375, "Hf53": 2.487}, "bond_angles_degrees": [95.5, 115.5, 146.5], "iao_charge": -0.69, "iao_charge_in_the_clean_stack": -0.81}, {"atom": "Hf93", "bonds_angstrom": {"O110": 2.071, "O105": 2.074, "O102": 2.101, "O180": 2.107, "O172": 2.212, "O157": 2.218, "O130": 2.266}, "iao_charge": 1.53, "iao_charge_in_the_clean_stack": 1.49}, {"atom": "O104", "bonds_angstrom": {"Hf88": 2.135, "Hf71": 2.16, "Hf84": 2.271, "Hf72": 2.43}, "bond_angles_degrees": [92.4, 93.4, 99.4, 102.9, 121.5, 149.5], "iao_charge": -0.81, "iao_charge_in_the_clean_stack": -0.81}], "new_bonds_angstrom": {"Hf58–O159": 2.4, "Hf71–O104": 2.16, "Hf80–O147": 2.47, "Hf84–O180": 2.46, "Hf93–O130": 2.27, "O99–W199": 1.77, "O113–W199": 1.89, "O120–W199": 1.79, "O132–W199": 1.91, "O167–W199": 1.88}, "broken_bonds_angstrom": {"Hf71–O107": 2.99, "Hf79–O120": 3.28, "Hf93–O104": 2.94}, "largest_move_of_a_host_atom_angstrom": {"within 5 Å": 0.88, "beyond": 0.87}, "localised_orbitals": [{"eV": 2.54, "spin": "both", "filling": 0.0, "share_on_the_near_atoms": 0.91, "largest_shares": {"W199": 0.53, "O132": 0.09, "O167": 0.09}}], "included_correction_for_periodic_images_eV": 0.18, "near_atoms_angstrom": {"W199": [0.66, 0.1, 1.46], "O99": [1.74, 0.28, 0.08], "O120": [-1.0, -0.59, 1.39], "H191": [-0.5, -1.39, -1.42], "O167": [0.1, 1.88, 1.21], "O155": [-0.58, -2.14, -0.82], "O121": [-2.09, 1.47, -0.6], "H194": [-2.69, 0.72, -0.77], "O132": [1.61, -1.28, 2.37], "Hf79": [-1.88, 2.54, 0.96], "Hf53": [-2.54, -2.16, 0.24], "O113": [1.18, 0.89, 3.1], "O128": [2.86, -2.0, -0.87], "Hf70": [1.47, -3.35, -0.79], "S33": [0.05, -0.46, -3.72], "O100": [-2.49, 1.46, 2.61], "Hf74": [3.73, 1.22, 0.31], "Hf88": [-2.24, -0.49, 3.41], "Hf94": [1.2, 2.96, 2.75], "O180": [-0.85, -2.18, 3.51], "O110": [-3.06, -2.02, 2.19], "O157": [-1.68, -3.97, 1.02], "O170": [-1.52, 4.39, 0.14], "O169": [-0.66, 3.95, 2.59], "O141": [-3.78, 3.3, 1.16], "Hf93": [-2.28, -3.68, 3.14], "O172": [-0.31, -4.67, 3.04], "O159": [-4.25, -0.1, 3.74], "Hf58": [-4.41, 2.17, 2.98], "O104": [-2.7, -1.6, 5.17], "Hf84": [-0.55, -1.62, 5.89], "O179": [-3.01, 1.29, 5.72], "O105": [-3.34, -5.28, 2.34], "O102": [-1.79, -4.55, 4.99], "O130": [-4.14, -3.97, 4.4], "Hf71": [-4.21, -0.38, 6.13], "O107": [-5.38, 2.0, 4.75], "Hf50": [-4.08, 3.02, 6.02], "Hf72": [-3.18, -3.73, 6.23], "Hf65": [5.55, 1.43, 5.7], "O186": [-6.12, -0.69, 5.38], "O185": [-4.46, -2.33, 6.93], "O151": [-5.45, 1.25, 7.07], "O150": [-3.74, -0.24, 8.22]}}, "change of HSE06's formation energy in a cell of twice the area, eV": -0.2, "higher_forms_without_the_electronic_search": {"HSE06": [{"eV_higher": 0.17, "net_spin_moment_mu_B": 0, "new_bonds_angstrom": {"Hf58–O159": 2.37, "Hf71–O104": 2.16, "Hf80–O147": 2.45, "Hf84–O180": 2.48, "Hf93–O130": 2.25, "O99–W199": 1.8, "O113–W199": 1.94, "O120–W199": 1.87, "O132–W199": 1.88, "O155–W199": 2.27, "O167–W199": 1.9}, "broken_bonds_angstrom": {"Hf53–O155": 2.88, "Hf71–O107": 3.06, "Hf79–O120": 3.26, "Hf93–O104": 2.86}}], "r²SCAN": [{"eV_higher": 0.11, "net_spin_moment_mu_B": 0, "new_bonds_angstrom": {"Hf58–O159": 2.36, "Hf71–O104": 2.16, "Hf80–O147": 2.42, "Hf84–O180": 2.48, "Hf93–O130": 2.26, "O99–W199": 1.8, "O113–W199": 1.95, "O120–W199": 1.87, "O132–W199": 1.9, "O155–W199": 2.31, "O167–W199": 1.91}, "broken_bonds_angstrom": {"Hf71–O107": 3.08, "Hf79–O120": 3.24, "Hf93–O104": 2.84}}, {"eV_higher": 0.21, "net_spin_moment_mu_B": 0, "new_bonds_angstrom": {"Hf80–O147": 2.52, "Hf93–O130": 2.39, "O99–W199": 1.78, "O113–W199": 1.88, "O120–W199": 1.93, "O132–W199": 2.04, "O167–W199": 2.01, "O180–W199": 2.04}}]}}, {"charge": "+1", "formation_energy_eV": {"HSE06": 4.03, "HISS": 3.73, "r²SCAN": 4.1}, "in_HSE06": {"net_spin_moment_mu_B": 1, "atoms": [{"atom": "W199", "bonds_angstrom": {"O99": 1.803, "O120": 1.851, "O113": 1.9, "O167": 1.974, "O132": 2.019}, "iao_charge": 1.78}, {"atom": "Hf71", "bonds_angstrom": {"O186": 2.067, "O179": 2.096, "O185": 2.124, "O104": 2.148, "O150": 2.173, "O151": 2.27, "O159": 2.384}, "iao_charge": 1.62, "iao_charge_in_the_clean_stack": 1.58}, {"atom": "O107", "bonds_angstrom": {"Hf58": 2.036, "Hf50": 2.076, "Hf65": 2.079}, "bond_angles_degrees": [100.9, 112.9, 145.7], "iao_charge": -0.73, "iao_charge_in_the_clean_stack": -0.78}, {"atom": "Hf79", "bonds_angstrom": {"O121": 1.911, "O167": 2.031, "O170": 2.059, "O100": 2.074, "O141": 2.112, "O169": 2.516}, "iao_charge": 1.55, "iao_charge_in_the_clean_stack": 1.58}, {"atom": "O120", "bonds_angstrom": {"W199": 1.851, "Hf88": 2.237, "Hf53": 2.404}, "bond_angles_degrees": [98.3, 118.8, 140.1], "iao_charge": -0.75, "iao_charge_in_the_clean_stack": -0.81}, {"atom": "Hf93", "bonds_angstrom": {"O110": 2.06, "O105": 2.072, "O102": 2.099, "O180": 2.105, "O172": 2.199, "O157": 2.225, "O130": 2.287}, "iao_charge": 1.52, "iao_charge_in_the_clean_stack": 1.49}, {"atom": "O104", "bonds_angstrom": {"Hf71": 2.148, "Hf88": 2.175, "Hf84": 2.262, "Hf72": 2.428}, "bond_angles_degrees": [92.6, 92.8, 99.6, 102.4, 122.1, 150.0], "iao_charge": -0.82, "iao_charge_in_the_clean_stack": -0.81}], "new_bonds_angstrom": {"Hf58–O159": 2.41, "Hf71–O104": 2.15, "Hf80–O147": 2.56, "Hf84–O180": 2.41, "Hf93–O130": 2.29, "O99–W199": 1.8, "O113–W199": 1.9, "O120–W199": 1.85, "O132–W199": 2.02, "O167–W199": 1.97}, "broken_bonds_angstrom": {"Hf71–O107": 3.0, "Hf79–O120": 3.24, "Hf93–O104": 2.91}, "largest_move_of_a_host_atom_angstrom": {"within 5 Å": 0.9, "beyond": 0.87}, "hirshfeld_spins": {"W199": 0.74}, "hyperfine_couplings_MHz": [{"atom": "W199", "isotope": "W-183", "isotropic": -113.6, "principal_values": [-184.0, -88.3, -68.5]}, {"atom": "O167", "isotope": "O-17", "isotropic": -13.4, "principal_values": [-32.8, -4.0, -3.3]}, {"atom": "O132", "isotope": "O-17", "isotropic": -0.5, "principal_values": [-15.0, 6.6, 7.0]}, {"atom": "O120", "isotope": "O-17", "isotropic": 0.3, "principal_values": [-8.6, 3.3, 6.1]}], "localised_orbitals": [{"eV": 1.03, "spin": "up", "filling": 1.0, "share_on_the_near_atoms": 0.95, "largest_shares": {"W199": 0.57, "O167": 0.09}}], "included_correction_for_periodic_images_eV": 0.04, "near_atoms_angstrom": {"W199": [0.65, 0.06, 1.41], "O99": [1.85, 0.37, 0.1], "O120": [-1.09, -0.57, 1.45], "H191": [-0.49, -1.35, -1.39], "O167": [0.05, 1.92, 1.09], "O155": [-0.56, -2.1, -0.79], "O121": [-2.19, 1.5, -0.68], "H194": [-2.75, 0.71, -0.8], "O132": [1.71, -1.35, 2.38], "Hf79": [-1.88, 2.52, 0.91], "Hf53": [-2.52, -2.13, 0.29], "O113": [1.17, 0.85, 3.06], "O128": [2.86, -2.0, -0.89], "Hf70": [1.46, -3.34, -0.75], "S33": [0.07, -0.46, -3.72], "O100": [-2.51, 1.49, 2.59], "Hf74": [3.74, 1.23, 0.32], "Hf88": [-2.23, -0.47, 3.38], "Hf94": [1.15, 2.9, 2.68], "O180": [-0.85, -2.18, 3.54], "O110": [-3.09, -2.03, 2.23], "O157": [-1.67, -3.96, 1.04], "O170": [-1.54, 4.4, 0.13], "O169": [-0.66, 3.95, 2.58], "O141": [-3.81, 3.34, 1.16], "Hf93": [-2.27, -3.68, 3.16], "O172": [-0.32, -4.67, 3.04], "O159": [-4.26, -0.09, 3.74], "Hf58": [-4.42, 2.19, 2.97], "O104": [-2.71, -1.61, 5.17], "Hf84": [-0.56, -1.62, 5.87], "O179": [-3.02, 1.29, 5.73], "O105": [-3.34, -5.27, 2.37], "O102": [-1.79, -4.56, 5.01], "O130": [-4.15, -3.98, 4.43], "Hf71": [-4.21, -0.39, 6.1], "O107": [-5.39, 2.01, 4.75], "Hf50": [-4.09, 3.01, 6.02], "Hf72": [-3.19, -3.74, 6.24], "Hf65": [5.53, 1.43, 5.69], "O186": [-6.12, -0.69, 5.38], "O185": [-4.46, -2.33, 6.93], "O151": [-5.46, 1.24, 7.06], "O150": [-3.74, -0.24, 8.22]}}, "change of HSE06's formation energy in a cell of twice the area, eV": -0.16, "higher_forms_without_the_electronic_search": {"HSE06": [{"eV_higher": 0.13, "net_spin_moment_mu_B": 1, "new_bonds_angstrom": {"O99–W199": 1.84, "O113–W199": 1.91, "O120–W199": 1.93, "O132–W199": 2.09, "O167–W199": 2.06, "O180–W199": 2.24}}], "r²SCAN": [{"eV_higher": 0.11, "net_spin_moment_mu_B": 1, "new_bonds_angstrom": {"O99–W199": 1.85, "O113–W199": 1.92, "O120–W199": 1.95, "O132–W199": 2.1, "O167–W199": 2.09, "O180–W199": 2.23}}]}}, {"charge": "0", "formation_energy_eV": {"HSE06": 6.4, "HISS": 6.5, "r²SCAN": 6.03}, "in_HSE06": {"net_spin_moment_mu_B": 0, "atoms": [{"atom": "W199", "bonds_angstrom": {"H191": 1.663, "O99": 1.788, "O155": 1.81, "O167": 1.992, "O120": 2.027, "O121": 2.135}, "iao_charge": 1.76}, {"atom": "Hf53", "bonds_angstrom": {"O110": 1.951, "O183": 2.016, "O124": 2.052, "O157": 2.105, "O120": 2.14}, "iao_charge": 1.56, "iao_charge_in_the_clean_stack": 1.6}, {"atom": "O155", "bonds_angstrom": {"W199": 1.81, "Hf70": 2.345}, "bond_angles_degrees": [129.7], "iao_charge": -0.73, "iao_charge_in_the_clean_stack": -0.85}, {"atom": "Hf79", "bonds_angstrom": {"O167": 2.057, "O100": 2.063, "O141": 2.075, "O170": 2.076, "O169": 2.114, "O121": 2.18}, "iao_charge": 1.58, "iao_charge_in_the_clean_stack": 1.58}, {"atom": "O120", "bonds_angstrom": {"W199": 2.027, "Hf53": 2.14, "Hf88": 2.15}, "bond_angles_degrees": [100.8, 114.1, 140.4], "iao_charge": -0.82, "iao_charge_in_the_clean_stack": -0.81}, {"atom": "H191", "bonds_angstrom": {"W199": 1.663}, "iao_charge": -0.06, "iao_charge_in_the_clean_stack": 0.37}], "new_bonds_angstrom": {"Hf93–O130": 2.48, "O99–W199": 1.79, "O120–W199": 2.03, "O121–W199": 2.14, "O155–W199": 1.81, "O167–W199": 1.99, "H191–W199": 1.66}, "broken_bonds_angstrom": {"Hf53–O155": 2.88, "Hf79–O120": 3.09, "O155–H191": 2.45}, "largest_move_of_a_host_atom_angstrom": {"within 5 Å": 2.75, "beyond": 0.35}, "included_correction_for_periodic_images_eV": -0.01, "near_atoms_angstrom": {"W199": [0.0, 0.0, 0.0], "H191": [0.74, -0.61, 1.36], "O99": [1.62, 0.54, -0.52], "O155": [-0.09, -1.67, -0.7], "O167": [0.03, 1.61, 1.17], "O120": [-1.56, -0.55, 1.17], "O121": [-1.62, 1.23, -0.64], "H194": [-2.42, 0.69, -0.81], "Hf79": [-1.81, 2.53, 1.11], "Hf53": [-2.71, -2.18, 0.4], "O128": [2.9, -2.0, -0.95], "S33": [0.1, -0.29, -3.73], "O180": [-0.72, -2.22, 2.94], "Hf70": [1.54, -3.36, -0.74], "O113": [1.32, 0.74, 3.52], "Hf74": [3.65, 1.18, 0.12], "Hf94": [1.13, 2.5, 2.72], "O183": [-3.82, -0.77, -0.51], "Hf88": [-2.13, -0.6, 3.24], "O100": [-2.53, 1.46, 2.72], "O157": [-1.7, -3.97, 0.86], "O169": [-0.71, 3.7, 2.48], "O110": [-3.27, -2.17, 2.26], "O170": [-1.55, 4.33, 0.1], "O141": [-3.75, 3.25, 1.17], "O124": [-4.08, -3.63, -0.08]}}, "change of HSE06's formation energy in a cell of twice the area, eV": 0.03, "higher_forms_without_the_electronic_search": {"HSE06": [{"eV_higher": 0.19, "net_spin_moment_mu_B": 0, "new_bonds_angstrom": {"O99–W199": 1.79, "O113–W199": 2.06, "O120–W199": 1.99, "O155–W199": 1.84, "O167–W199": 2.03, "H191–W199": 1.67}, "broken_bonds_angstrom": {"Hf53–O155": 2.85, "O155–H191": 2.31}}], "r²SCAN": [{"eV_higher": 0.08, "net_spin_moment_mu_B": 0, "new_bonds_angstrom": {"O99–W199": 1.8, "O113–W199": 2.07, "O120–W199": 2.0, "O155–W199": 1.87, "O167–W199": 2.04, "H191–W199": 1.68}, "broken_bonds_angstrom": {"O155–H191": 2.31}}, {"eV_higher": 0.21, "net_spin_moment_mu_B": 0, "new_bonds_angstrom": {"Hf93–O130": 2.41, "O99–W199": 1.81, "O120–W199": 1.95, "O132–W199": 2.29, "O155–W199": 1.82, "O167–W199": 1.99, "H191–W199": 1.69}, "broken_bonds_angstrom": {"Hf53–O155": 3.0, "Hf67–O182": 2.87, "Hf79–O120": 3.09, "O155–H191": 2.35}}, {"eV_higher": 0.3, "net_spin_moment_mu_B": 2, "new_bonds_angstrom": {"O99–W199": 1.98, "O113–W199": 2.08, "O120–W199": 2.06, "O132–W199": 2.11, "O155–W199": 2.4, "O167–W199": 2.11, "O180–W199": 2.27}}, {"eV_higher": 0.48, "net_spin_moment_mu_B": 0, "new_bonds_angstrom": {"O99–H191": 1.0, "O99–W199": 2.12, "O113–W199": 2.27, "O120–W199": 2.04, "O132–W199": 1.98, "O155–W199": 2.05, "O167–W199": 2.02, "O180–W199": 2.27}, "broken_bonds_angstrom": {"O155–H191": 2.59}}, {"eV_higher": 0.57, "net_spin_moment_mu_B": 0, "new_bonds_angstrom": {"Hf58–O159": 2.4, "Hf71–O104": 2.15, "Hf80–O147": 2.52, "Hf84–O180": 2.41, "Hf93–O130": 2.3, "O99–W199": 1.82, "O113–W199": 1.92, "O120–W199": 1.87, "O132–W199": 2.05, "O167–W199": 2.01}, "broken_bonds_angstrom": {"Hf71–O107": 3.02, "Hf79–O120": 3.22, "Hf93–O104": 2.9}}, {"eV_higher": 0.66, "net_spin_moment_mu_B": 0, "new_bonds_angstrom": {"O99–W199": 1.87, "O113–W199": 1.94, "O120–W199": 1.96, "O132–W199": 2.13, "O167–W199": 2.11, "O180–W199": 2.19}}]}}, {"charge": "−1", "formation_energy_eV": {"HSE06": 8.36, "HISS": 8.4, "r²SCAN": 7.72}, "in_HSE06": {"net_spin_moment_mu_B": 1, "atoms": [{"atom": "W199", "bonds_angstrom": {"H191": 1.686, "O99": 1.797, "O120": 1.993, "O167": 2.006, "O155": 2.015, "O121": 2.32}, "iao_charge": 1.6}, {"atom": "Hf79", "bonds_angstrom": {"O167": 2.047, "O170": 2.068, "O100": 2.086, "O121": 2.096, "O141": 2.106, "O169": 2.183}, "iao_charge": 1.58, "iao_charge_in_the_clean_stack": 1.58}, {"atom": "O120", "bonds_angstrom": {"W199": 1.993, "Hf88": 2.11, "Hf53": 2.165}, "bond_angles_degrees": [102.8, 106.3, 145.3], "iao_charge": -0.79, "iao_charge_in_the_clean_stack": -0.81}, {"atom": "O155", "bonds_angstrom": {"W199": 2.015, "Hf70": 2.273, "Hf53": 2.295}, "bond_angles_degrees": [100.9, 108.4, 126.7], "iao_charge": -0.87, "iao_charge_in_the_clean_stack": -0.85}, {"atom": "H191", "bonds_angstrom": {"W199": 1.686}, "iao_charge": -0.17, "iao_charge_in_the_clean_stack": 0.37}], "new_bonds_angstrom": {"O99–W199": 1.8, "O120–W199": 1.99, "O121–W199": 2.32, "O155–W199": 2.02, "O167–W199": 2.01, "H191–W199": 1.69}, "broken_bonds_angstrom": {"Hf79–O120": 3.01, "O155–H191": 2.42}, "largest_move_of_a_host_atom_angstrom": {"within 5 Å": 2.46, "beyond": 0.39}, "hirshfeld_spins": {"W199": 0.81}, "hyperfine_couplings_MHz": [{"atom": "W199", "isotope": "W-183", "isotropic": -17.6, "principal_values": [-81.3, 7.7, 20.8]}, {"atom": "O155", "isotope": "O-17", "isotropic": -8.1, "principal_values": [-39.4, 7.1, 7.9]}, {"atom": "O167", "isotope": "O-17", "isotropic": 0.5, "principal_values": [-14.2, 7.2, 8.5]}, {"atom": "O99", "isotope": "O-17", "isotropic": 5.9, "principal_values": [-0.9, 6.8, 12.0]}], "localised_orbitals": [{"eV": 0.81, "spin": "up", "filling": 1.0, "share_on_the_near_atoms": 0.97, "largest_shares": {"W199": 0.57, "O155": 0.15}}], "included_correction_for_periodic_images_eV": 0.02, "near_atoms_angstrom": {"W199": [0.07, -0.02, 0.03], "H191": [0.98, -1.03, 1.03], "O99": [1.63, 0.6, -0.6], "O120": [-1.46, -0.48, 1.23], "O155": [-0.48, -1.79, -0.74], "O167": [0.05, 1.66, 1.14], "O121": [-1.71, 1.31, -0.66], "H194": [-2.49, 0.77, -0.87], "Hf79": [-1.81, 2.51, 1.06], "Hf53": [-2.5, -2.12, 0.29], "Hf70": [1.32, -3.19, -0.68], "O128": [2.83, -2.0, -0.97], "O180": [-0.6, -2.18, 2.96], "S33": [0.07, -0.28, -3.71], "O113": [1.34, 0.65, 3.44], "Hf94": [1.13, 2.46, 2.71], "Hf74": [3.64, 1.26, 0.09], "Hf88": [-2.11, -0.6, 3.24], "O100": [-2.56, 1.48, 2.71], "O169": [-0.69, 3.71, 2.49], "O170": [-1.55, 4.33, 0.13], "O141": [-3.76, 3.3, 1.15]}}, "higher_forms_without_the_electronic_search": {"HSE06": [{"eV_higher": 0.15, "net_spin_moment_mu_B": 1, "new_bonds_angstrom": {"O99–W199": 1.79, "O120–W199": 1.95, "O155–W199": 1.97, "O167–W199": 2.03, "H191–W199": 1.66}, "broken_bonds_angstrom": {"O155–H191": 2.55}}], "r²SCAN": [{"eV_higher": 0.15, "net_spin_moment_mu_B": 1, "new_bonds_angstrom": {"O99–W199": 1.8, "O120–W199": 1.96, "O155–W199": 1.98, "O167–W199": 2.03, "H191–W199": 1.66}, "broken_bonds_angstrom": {"O155–H191": 2.54}}, {"eV_higher": 0.27, "net_spin_moment_mu_B": 1, "new_bonds_angstrom": {"O99–W199": 1.79, "O120–W199": 2.03, "O121–W199": 2.31, "O155–W199": 2.04, "O167–W199": 1.99, "H191–W199": 1.69}, "broken_bonds_angstrom": {"Hf79–O120": 3.01, "O155–H191": 3.04}}]}}, {"charge": "−2", "formation_energy_eV": {"HSE06": 11.22, "HISS": 11.48}, "in_HSE06": {"net_spin_moment_mu_B": 0, "atoms": [{"atom": "W199", "bonds_angstrom": {"H191": 1.734, "O99": 1.815, "O120": 2.025, "O167": 2.079, "O155": 2.089, "O121": 2.356}, "iao_charge": 1.37}, {"atom": "Hf49", "bonds_angstrom": {"O131": 2.003, "O96": 2.106, "O115": 2.108, "O152": 2.119, "O109": 2.181, "O134": 2.212}, "iao_charge": 1.6, "iao_charge_in_the_clean_stack": 1.61}, {"atom": "O189", "bonds_angstrom": {"H196": 0.958, "Hf81": 2.157, "Hf82": 2.222}, "bond_angles_degrees": [88.3, 107.3, 118.8], "iao_charge": -0.79, "iao_charge_in_the_clean_stack": -0.79}, {"atom": "Hf67", "bonds_angstrom": {"O113": 1.94, "O132": 1.979, "O143": 2.091, "O174": 2.122, "O175": 2.135, "O144": 2.421}, "iao_charge": 1.49, "iao_charge_in_the_clean_stack": 1.52}, {"atom": "O182", "bonds_angstrom": {"Hf80": 2.106, "Hf61": 2.117, "Hf65": 2.166}, "bond_angles_degrees": [103.1, 105.9, 130.4], "iao_charge": -0.79, "iao_charge_in_the_clean_stack": -0.82}, {"atom": "Hf79", "bonds_angstrom": {"O167": 2.031, "O121": 2.063, "O170": 2.07, "O100": 2.094, "O141": 2.139, "O169": 2.193}, "iao_charge": 1.57, "iao_charge_in_the_clean_stack": 1.58}, {"atom": "O120", "bonds_angstrom": {"W199": 2.025, "Hf88": 2.101, "Hf53": 2.138}, "bond_angles_degrees": [103.7, 105.8, 144.3], "iao_charge": -0.79, "iao_charge_in_the_clean_stack": -0.81}, {"atom": "O155", "bonds_angstrom": {"W199": 2.089, "Hf70": 2.172, "Hf53": 2.196}, "bond_angles_degrees": [98.5, 101.6, 129.3], "iao_charge": -0.85, "iao_charge_in_the_clean_stack": -0.85}], "new_bonds_angstrom": {"Hf70–H191": 2.25, "Hf83–O132": 2.74, "O99–W199": 1.81, "O120–W199": 2.03, "O121–W199": 2.36, "O155–W199": 2.09, "O167–W199": 2.08, "H191–W199": 1.73}, "broken_bonds_angstrom": {"Hf49–O189": 3.04, "Hf67–O182": 2.83, "Hf79–O120": 3.01, "O155–H191": 2.38}, "largest_move_of_a_host_atom_angstrom": {"within 5 Å": 2.26, "beyond": 0.68}, "hirshfeld_spins": {"W199": 0.21}, "localised_orbitals": [{"eV": 1.58, "spin": "up", "filling": 1.0, "share_on_the_near_atoms": 0.96, "largest_shares": {"W199": 0.61}}, {"eV": 2.29, "spin": "down", "filling": 1.0, "share_on_the_near_atoms": 0.73, "largest_shares": {"W199": 0.45, "H191": 0.07}}], "included_correction_for_periodic_images_eV": 0.13, "near_atoms_angstrom": {"W199": [0.11, -0.06, -0.03], "H191": [1.09, -1.25, 0.77], "O99": [1.65, 0.68, -0.63], "O120": [-1.46, -0.49, 1.19], "O167": [0.07, 1.63, 1.18], "O155": [-0.59, -1.87, -0.81], "O121": [-1.66, 1.36, -0.66], "H194": [-2.43, 0.83, -0.92], "Hf79": [-1.76, 2.5, 1.05], "Hf53": [-2.5, -2.1, 0.25], "Hf70": [1.24, -3.03, -0.61], "O128": [2.85, -2.0, -1.06], "S33": [0.01, -0.29, -3.67], "O180": [-0.55, -2.15, 2.96], "O113": [1.38, 0.58, 3.46], "Hf94": [1.14, 2.38, 2.73], "Hf74": [3.61, 1.29, 0.08], "Hf88": [-2.08, -0.59, 3.19], "O143": [3.72, -0.33, 1.24], "O100": [-2.55, 1.48, 2.71], "O144": [3.03, 1.9, 2.0], "O132": [2.77, -2.03, 2.71], "O169": [-0.65, 3.72, 2.5], "Hf67": [3.16, -0.17, 3.25], "O170": [-1.52, 4.35, 0.15], "O141": [-3.73, 3.33, 1.15], "O175": [3.33, -1.06, 5.19], "O174": [5.12, 0.59, 3.59], "O182": [3.24, 1.55, 5.51], "Hf80": [1.99, 3.22, 5.77], "O134": [-1.9, 3.62, 6.08], "Hf61": [2.56, 0.09, 6.89], "Hf65": [5.4, 1.38, 5.63], "O96": [-1.2, 2.29, 8.24], "Hf81": [1.21, 2.43, 8.86], "H196": [0.49, 3.59, -8.57], "O152": [-3.84, 3.12, 8.0], "Hf49": [-2.04, 4.23, 8.2], "O115": [-3.36, -5.33, 7.38], "O189": [0.22, 3.81, -9.47], "O131": [-0.97, -5.25, 8.98], "Hf82": [1.25, 5.47, 9.13], "O109": [-3.43, 4.68, 9.82]}}, "change of HSE06's formation energy in a cell of twice the area, eV": 0.1}], "to_add_to_HSE06's_formation_energies_eV": {"with W from monolayer WS₂ that is in equilibrium with the element S": 2.72, "with Hf from amorphous HfO₂ that is in equilibrium with the element O": -10.51}, "charges_tried_and_not_held": {"TASK": {"−2": "an electron lay in the stack's own empty states, wholly or in part"}, "r²SCAN": {"−2": "an electron lay in the stack's own empty states, wholly or in part", "−3": "an electron lay in the stack's own empty states, wholly or in part"}}, "agreement_of_the_functionals": {"formation_energies_of_one_sign": "5 of 5"}, "run_times": ["r²SCAN relaxation in our DFT code (198 atoms): 143 s on 16 vCPUs (AMD EPYC).", "search of the defect's forms with the learned potential PET-MAD, 2 runs (198 atoms): 120 to 207 s each on 16 vCPUs (Intel Xeon).", "r²SCAN single point with a search for lower states in our DFT code (198 atoms): 217 s on 16 vCPUs (AMD EPYC).", "r²SCAN rough single points on the proposed forms in our DFT code, 4 runs (198 atoms): 47 to 272 s each on 16 vCPUs (AMD EPYC 9755, Intel Xeon 6975P-C).", "r²SCAN relaxation in our DFT code, 39 runs (198 atoms): 15 to 43 s each on one H100.", "relaxations with a learned potential, and not DFT, 8 runs (198 atoms): 8 to 19 s each on one shared H100.", "r²SCAN single point with a search for lower states in our DFT code, 7 runs (198 atoms): 17 to 49 s each on one H100.", "HSE06 relaxation in our DFT code (198 atoms): 1,190 s on 16 vCPUs (AMD EPYC).", "HSE06 single point with a search for lower states in our DFT code (198 atoms): 57 s on one H200.", "HSE06 relaxation in our DFT code, 14 runs (198 to 396 atoms): 26 to 186 s each on one H100.", "HSE06 single point with a search for lower states in our DFT code, 8 runs (198 atoms): 55 to 291 s each on one H100.", "HISS single point with a search for lower states in our DFT code, 6 runs (198 atoms): 74 to 268 s each on one H100.", "TASK single point with a search for lower states in our DFT code, 5 runs (198 atoms): 21 to 40 s each on one H100.", "TASK single point with a search for lower states in our DFT code (198 atoms): 602 s on 16 vCPUs (AMD EPYC).", "HSE06 relaxation in our DFT code (396 atoms): 54 s on one H200."]}